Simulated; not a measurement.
{"formula": "Eu2ZnN2", "space_group": "I4/mmm", "property": "band gap", "method": {"name": "HSE06, without phonons or spin–orbit coupling", "program": "dft", "known_error": "In our tests HSE06 left no gap in two magnets that are measured to have one of about 1 eV or more."}, "notes": ["The calculation keeps the crystal's symmetry, so it could miss a gap that needs orbitals or charges to order, or atoms to pair.", "The remaining notes are on the crystal's structure and ground state.", "r²SCAN puts Eu's filled 4f levels too high, which narrows the gap of a compound of divalent Eu or closes it, and its volume can be 5% too small.", "r²SCAN can choose the wrong magnetic order in a metal."], "structure": {"cell": {"a": 3.684, "c": 12.385}, "sites": [["Eu", "4e", 0, 0, 0.3458], ["Zn", "2a", 0, 0, 0], ["N", "4e", 0, 0, 0.1521]], "relaxed_in": "r²SCAN", "starting_structure": "a calculated one, made by putting other elements into a structure from the Materials Project or the Crystallography Open Database and relaxing it with the learned potential PET-OMat"}, "values": {"band_gap_eV": 0.0}, "ground_state": {"method": "r²SCAN", "program": "dft", "energy_above_hull_meV_per_atom": 0, "band_gap_eV": 0.0, "magnetic_order": "ferromagnetic"}, "notes_on_the_results": {"notes": ["It isn't counted as a half-metal in HSE06: the minority spin has a gap of 1.64 eV, but the Fermi level lies at or beyond its upper edge."]}, "run_times": {"this_property": ["HSE06 single point with band energies, 2 runs (5 atoms, 243 k-points, bands at 6 k-points, spin-polarised): 3.0 to 4.7 min each on 16 vCPUs (Intel Xeon).", "PBEsol+U single point (5 atoms, 32 k-points, spin-polarised): 7 s on 4 vCPUs (Intel Xeon).", "PBEsol+U search for the lowest filling of the orbitals (5 atoms, 32 k-points, spin-polarised, light settings): 10 s on 4 vCPUs (Intel Xeon).", "PBEsol+U single point (5 atoms, 32 k-points, spin-polarised): 5 s on 4 vCPUs (Intel Xeon).", "Together these used 2.1 vCPU-hours."]}}